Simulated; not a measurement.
{"formula": "MnCoNiGa", "space_group": "F-43m", "property": "plasma frequency and Fermi velocity", "method": {"name": "r²SCAN", "program": "The DFT code and BoltzTraP2 26.3.1", "known_error": "In our tests on 28 metals, its plasma frequencies missed the measured ones by 13% in the median and were mostly too high, most of all in the magnets Fe and FeSn, at 1.7 and 2.6 times the measured."}, "notes": ["BoltzTraP2 interpolated the bands from 145 irreducible k-points. The sums over the Fermi surface are at 300 K, without spin–orbit coupling. The plasma frequency is Drude's, unscreened. All electrons are taken to have one mean free path λ, which isn't calculated. Correlations that make electrons heavier are left out.", "These are the figures of the magnetic order that is given, and can change much with that order.", "The remaining notes are on the crystal's structure and ground state.", "r²SCAN can give a metal moments that are too large, or that the real one lacks, and can choose the wrong order."], "values": {"plasma_frequency_eV": 5.68, "rms_fermi_velocity_1e5_m_per_s": 7.8, "resistivity_times_mean_free_path_1e-16_ohm_m2": 12.4, "spin_polarisation_of_current_percent": 95}, "structure": {"cell": {"a": 5.739}, "sites": [["Mn", "4a", 0, 0, 0], ["Co", "4c", 0.25, 0.25, 0.25], ["Ni", "4d", 0.75, 0.75, 0.75], ["Ga", "4b", 0.5, 0.5, 0.5]], "relaxed_in": "r²SCAN", "starting_structure": "a calculated one from the Open Quantum Materials Database"}, "ground_state": {"method": "r²SCAN", "program": "dft", "energy_above_hull_meV_per_atom": 0, "magnetic_order": "ferromagnetic"}, "notes_on_the_results": {"notes": ["The mean plasma frequency is 5.61 eV for the majority spin and 0.88 eV for the minority spin, which add in squares. In these sums the two spins have 0.20 and 0.04 states per eV and atom, with root-mean-square velocities of 8.45 and 2.95 × 10⁵ m/s. With one relaxation time, the current's spin polarisation is 95%, in favour of the majority spin."]}, "run_times": {"this_property": ["r²SCAN single point with band energies, 3 runs (4 atoms, 16×16×16 k-mesh, spin-polarised): from 28 s (bands at 72 k-points) to 40 s (bands at 320 k-points) on 4 vCPUs (AMD EPYC), summing to 96 s.", "BoltzTraP2, band interpolation and Boltzmann transport, 2 runs (4 atoms, 6 bands): 11 s (72 irreducible k-points) and 12 s (145 irreducible k-points) on 4 vCPUs (AMD EPYC).", "Together these used 7.9 vCPU-minutes."]}}